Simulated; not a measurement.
{"formula": "Ba2ThP2N6", "space_group": "R-3m", "property": "spin–orbit splittings at the band edges", "method": {"name": "r²SCAN with spin–orbit coupling", "program": "dft", "known_error": "In our tests on 11 semiconductors with no atom heavier than tellurium, r²SCAN's split-off energies were typically 5% under the measured ones (in Carrier and Wei, arXiv:cond-mat/0403409), while its gaps are usually too narrow, and its spin splittings have had only one test against measurement (Sakano et al., arXiv:1205.3005)."}, "notes": ["The bands, and so the gap, were made self-consistent with spin–orbit coupling, with no atom moved.", "The crystal has an inversion, which with time reversal keeps every level twofold, so no band's spins are split.", "Coordinates of k are in the reciprocal axes of the conventional cell.", "The remaining notes are on the crystal's structure and ground state.", "The gap in r²SCAN is typically 20 to 30% too narrow, by our tests."], "values": {"r²SCAN_gap_without_the_coupling_eV": 2.08, "r²SCAN_gap_with_the_coupling_eV": 2.08, "valence_top_at": "Γ", "conduction_bottom_at": "near k = (0, 0, 0.13)", "valence_spin_splitting_meV": 0, "valence_spin_splitting_coefficient_α_eV_Å": 0, "conduction_spin_splitting_meV": 0, "conduction_spin_splitting_coefficient_α_eV_Å": 0}, "structure": {"cell": {"a": 5.884, "c": 18.701}, "sites": [["Ba", "6c", 0, 0, 0.212], ["Th", "3a", 0, 0, 0], ["P", "6c", 0, 0, 0.4159], ["N", "18h", 0.1546, 0.8454, 0.5835]], "relaxed_in": "r²SCAN", "starting_structure": "a calculated one from the Alexandria database"}, "ground_state": {"method": "r²SCAN", "program": "dft", "energy_above_hull_meV_per_atom": 67, "magnetic_order": "none"}, "notes_on_the_results": {"notes": ["Without the coupling, neither edge is a threefold level that lies clear of the other bands, so no split-off energy is given."]}, "run_times": {"this_property": ["r²SCAN+SOC single point with band energies (11 atoms, 4×4×4 k-mesh, with a search for the band edges over many further k-points): 11 s on 16 vCPUs (Intel Xeon)."]}}